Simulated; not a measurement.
{"formula": "P4O10", "space_group": "R3c", "property": "relaxed structure and ground state", "method": {"name": "vdW-DF3-opt2", "program": "VASP 6.6.1", "in_general": "The crystal is relaxed with density functional theory in VASP, a plane-wave PAW code, using vdW-DF3-opt2, a nonlocal van der Waals functional, with spin. DFT starts from a learned potential's guess (PET-MAD or PET-OMat) where that lies near the starting structure, and from the starting structure too where the guess goes far. A few collinear magnetic orders are tried wherever a moment survives, and the relaxation keeps the starting symmetry unless such an order lowers it. All this is at 0 K, for perfectly ordered crystals, without zero-point energy, spin–orbit coupling or a Hubbard U. VASP gives the energies, forces and stresses, and our own optimiser moves the atoms and the cell, with the stress corrected for the finite cutoff."}, "notes": ["Its formula, as written here, counts as 2 formula units."], "values": {"volume_Å3_per_atom": 13.93, "density_g_per_cm3": 2.42, "formation_energy_eV_per_atom": -2.003, "band_gap_eV": 5.46, "least_direct_gap_eV": 5.49, "magnetic_order": "none"}, "structure": {"cell": {"a": 10.009, "c": 13.49}, "sites": [["P", "6a", 0, 0, 0], ["P", "18b", 0.0047, 0.1652, 0.1714], ["O", "6a", 0, 0, 0.3926], ["O", "18b", 0.0065, 0.1483, 0.0524], ["O", "18b", 0.0085, 0.3036, 0.2073], ["O", "18b", 0.1473, 0.0043, 0.7044]], "relaxed_in": "vdW-DF3-opt2", "starting_structure": "a measured one from the Crystallography Open Database", "before_relaxation": {"space_group": "R3c", "cell": {"a": 10.229, "c": 13.526}, "sites": [["P", "6a", 0, 0, 0], ["P", "18b", 0.0152, 0.1641, 0.1688], ["O", "6a", 0, 0, 0.3883], ["O", "18b", 0.0169, 0.1468, 0.0515], ["O", "18b", 0.0275, 0.2974, 0.207], ["O", "18b", 0.1417, 0.0169, 0.7004]]}}, "measured": ["Measured at an unlisted temperature: a = 10.229 Å and c = 13.526 Å (Cruickshank, Acta Crystallographica 17, 677, 1964; COD 2310555). The relaxed volume is 4.5% smaller. In the measured cell, the relaxed fractional coordinates put every atom within 0.24 Å of its measured place. One P atom's 4 nearest O in the measured crystal lie at a mean of 1.53 Å, and in the relaxed one the same atoms lie at a mean of 1.57 Å. Either the calculation or the measurement may be at fault, since published coordinates are often much less sure than the cell."], "notes_on_the_results": {"notes": ["Relaxed P₄O₁₀ (its formula unit is taken as P₂O₅): space group R3c, 28 atoms in the primitive cell, 13.93 Å³ per atom, 2.42 g/cm³", "Neighbours: P1 has 4 O (1 at 1.45 and 3 at 1.62 Å). P2 has 4 O (1 at 1.45, 2 at 1.61 and 1 at 1.62 Å). O1 has 1 P at 1.45 Å. O2 has 2 P at 1.62 Å (122° apart). O3 has 1 P at 1.45 Å. O4 has 2 P at 1.61 Å (122° apart).", "The strongest bonds, judged by their lengths, form separate P₄O₁₀ groups, and the shortest contact between those is O–O at 2.93 Å.", "DFT ends in this structure both from the starting structure and from a learned potential's guess.", "Formation energy: −2.003 eV per atom, from black P (space group Cmce; measured enthalpies usually start from red P or else from white P, which lies higher) and O₂ molecules.", "Magnetism: no moments survive from a start with parallel spins.", "Band gap (vdW-DF3-opt2): 5.46 eV, indirect, from a point near k = (0.33, 0.33, 0) to Γ. The least direct gap is 5.49 eV, at Γ. Here k is in the reciprocal axes of the conventional cell."]}, "run_times": {"this_calculation": ["VASP, vdW-DF3-opt2 single point, 2 runs (28 atoms, 3×3×3 k-mesh, spin-polarised, light settings): 56 to 93 s each on 32 vCPUs.", "The learned potential PET-OMat, finite-difference Hessian to precondition DFT's relaxation, 3 runs (28 atoms): 9 s each on 4 vCPUs (Intel Xeon), summing to 27 s.", "VASP, vdW-DF3-opt2 relaxation, 3 runs (28 atoms): from 4.3 min (54 k-points, 5 steps) to 7.1 min (3×3×3 k-mesh, 10 steps) on 32 vCPUs (Intel Xeon), summing to 17 min.", "VASP, vdW-DF3-opt2 single point with band energies (28 atoms, 32 k-points, bands at 38 k-points): 2.1 min on 32 vCPUs (Intel Xeon).", "Together these used 12 vCPU-hours."]}}